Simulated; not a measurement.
{"formula": "CoFeO(BO3)", "space_group": "Pnma", "property": "band gap", "method": {"name": "HSE06, without phonons or spin–orbit coupling", "program": "dft", "known_error": "In our tests on 44 magnetic insulators of 3d metals, HSE06 missed the measured gap, mostly an edge of absorption, by 0.7 eV on average, and was usually too wide."}, "notes": ["The least direct gap is taken within one spin.", "HSE06's band edges were sought on its k-mesh, at points where the ground state's bands lie at or near their edges, and where its own levels pointed to a narrower gap. So a place that symmetry doesn't fix is usually taken from those bands, and is only rough.", "Coordinates of k are in the reciprocal axes of the conventional cell.", "The remaining notes are on the crystal's structure and ground state.", "r²SCAN+U can choose the wrong magnetic order, or give one to a crystal that really has none."], "caution": "The crystal's structure or ground state is in some doubt; see the notes after the results.", "structure": {"cell": {"a": 9.334, "b": 3.114, "c": 9.394}, "sites": [["Co", "4c", 0.1015, 0.25, 0.1855], ["Fe", "4c", 0.1174, 0.25, 0.5679], ["B", "4c", 0.1682, 0.25, 0.8708], ["O", "4c", 0.0077, 0.25, 0.3837], ["O", "4c", 0.0243, 0.25, 0.8703], ["O", "4c", 0.2426, 0.25, 1.0001], ["O", "4c", 0.2447, 0.25, 0.7436]], "relaxed_in": "r²SCAN+U (U = 2.3 eV on Co and 2.5 eV on Fe)", "starting_structure": "a calculated one from the Alexandria database"}, "values": {"band_gap_eV": 2.18, "gap_type": "between opposite spins", "valence_top_at": "near k = (0, 0.43, 0)", "conduction_bottom_at": "Γ", "least_direct_gap_eV": 2.34, "least_direct_gap_at": "Γ", "sizes_of_the_largest_moments_within_atomic_spheres_μB": {"Fe": 4.04, "Co": 2.59, "O": 0.32}}, "ground_state": {"method": "r²SCAN+U", "program": "dft", "energy_above_hull_meV_per_atom": 25, "band_gap_eV": 1.44, "magnetic_order": "ferrimagnetic"}, "notes_on_the_results": {"notes": ["The valence top is in the majority spin, and the conduction bottom in the other.", "The remaining notes are on the crystal's structure and ground state.", "In rougher runs, whose k-points may differ, another magnetic order lies only 1.4 meV per Co or Fe atom above the one that is given, and has a gap in r²SCAN+U that is about 0.4 eV wider."]}, "run_times": {"this_property": ["HSE06 single point with band energies (28 atoms, 32 k-points, bands at 2 k-points, spin-polarised): 91 s on 16 vCPUs (AMD EPYC)."]}}